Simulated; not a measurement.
{"formula": "KCuNpS3", "space_group": "Cmcm", "property": "refractive index and optical absorption", "method": {"name": "r²SCAN by independent particles, moved to HSE06's gap, without excitons, local fields, phonons or spin–orbit coupling", "program": "dft", "known_error": "We have no test on magnets, and in our tests on 54 other crystals with direct gaps over 1.2 eV, it missed the refractive index measured below the gap by 3% on average."}, "notes": ["Spin–orbit coupling, which is left out, splits a partly filled f shell, and may change the gap and this spectrum markedly.", "The onsets share the error of HSE06's gap. We have no test on such magnets, and in our tests on four magnetic dioxides of actinides HSE06 missed the measured gap by 0.3 eV on average.", "Coordinates of k are in the reciprocal axes of the conventional cell.", "The remaining notes are on the crystal's structure and ground state.", "A partly filled 5f shell has several states in r²SCAN, and a calculation can end in one that is up to 0.1 eV per atom above the lowest, with another gap and another ranking of the magnetic orders.", "The ground state's moments on neptunium are the spins alone, without the orbital moments that spin–orbit coupling brings. The real moments on neptunium, and their order, may be quite different, or they may vanish.", "r²SCAN puts the filled 5f levels of neptunium too high and the empty ones too low, so the real gap may be much wider than r²SCAN's.", "r²SCAN can choose the wrong magnetic order, or give one to a crystal that really has none."], "caution": "The crystal's structure or ground state is in some doubt; see the notes after the results.", "structure": {"cell": {"a": 3.982, "b": 13.916, "c": 10.31}, "sites": [["K", "4c", 0, 0.2569, 0.25], ["Cu", "4c", 0, 0.5329, 0.25], ["Np", "4a", 0, 0, 0], ["S", "4c", 0, 0.939, 0.25], ["S", "8f", 0, 0.3768, 0.5644]], "relaxed_in": "r²SCAN", "starting_structure": "a measured one from the Crystallography Open Database"}, "values": {"refractive_index_at_long_wavelengths": 2.45, "electronic_permittivity": 5.98, "refractive_index_at_589_nm": 3.01, "refractive_index_at_589_nm_by_polarisation": {"along a": 3.37, "along b": 2.35, "along c": 3.21}, "birefringence_at_long_wavelengths": 0.402, "birefringence_at_589_nm": 1.02, "abbe_number": null, "onset_of_direct_absorption_at_1_per_μm_eV": 2.1, "onset_above_band_gap_eV": 0.12, "onset_of_direct_absorption_at_10_per_μm_eV": 2.32, "direct_absorption_at_589_nm_per_μm": 1.2, "efficiency_of_an_ideal_solar_cell_0.5_μm_thick_by_direct_absorption_percent": 19.6}, "ground_state": {"method": "r²SCAN", "program": "dft", "energy_above_hull_meV_per_atom": 0, "magnetic_order": "ferromagnetic", "kind_of_order_is_decided_in_this_method": false}, "notes_on_the_results": {"notes": ["Every transition is moved up by 1.05 eV, which makes the least direct gap 2.00 eV, as in HSE06. That is also its band gap, to within 0.02 eV.", "The transition across r²SCAN's least direct gap, at the zone-boundary point k = (0, 1, 0), is forbidden or nearly so: its Kane energy 2|p|²/m is under 0.01 eV. The first transition at that point whose mean Kane energy is 1 eV or more lies 1.20 eV higher.", "Some polarisation reaches 1 per μm at 2.09 eV, and at 2.19 eV all of them do, a spread of 0.10 eV. By axis, it is first reached at 2.09 eV along a, 2.19 eV along b and 2.12 eV along c.", "Up to 9 eV, the mean ε₂, smoothed, has peaks of 4.0 at 2.5 eV, 3.6 at 3.8 eV and 5.7 at 6.2 eV.", "Light of 589 nm lies above the direct gap, so the index there is the real part of a complex one, which we haven't tested and which can change fast with the wavelength. The mean index doesn't rise from 656 nm to 486, where it is 2.73 and 2.63, so it has no Abbe number.", "Sunlight (AM1.5G) offers 15.1 mA/cm² above the band gap of 1.98 eV, of which a film 500 nm thick on a mirror, with no reflection at its front, absorbs 12.7. With only the radiative loss of a perfect absorber with that gap, a film's efficiency would be 19.6%. That is as uncertain as the absorption near the edge.", "The shift exceeds the gap that it corrects, so the strength of the absorption near the edge is uncertain. Where that absorption is strong, the index is uncertain too, even at long wavelengths. In a magnet one shift for all transitions is crude, and those within an ion's own shell, which colour many such crystals, are missing. With Np, spin–orbit coupling could lower the edge by anything from almost nothing to about 1.2 eV, depending on which states form it. If p, d or f levels of Np form a band edge, spin–orbit coupling mixes them, which can brighten a weak or forbidden transition, though not one that parity forbids, and can shrink the spread between polarisations. r²SCAN misplaces the f levels of Np, so the transitions from or to them are unreliable.", "The remaining notes are on the crystal's structure and ground state.", "The magnetic order is undecided, since the states that were compared may fill their orbitals differently.", "An earlier run with moments ended about 31 meV per atom below the ground state that is given, in a state of the electrons that the final runs didn't find again. So the crystal's energy is probably too high by about that, and the differences between its magnetic orders are in doubt."]}, "run_times": {"this_property": ["HSE06 single point with band energies, 2 runs (12 atoms, 24 k-points, bands at 6 k-points, spin-polarised): 3.6 to 4.6 min each on 16 vCPUs (AMD EPYC).", "PBEsol+U single point, 2 runs (12 atoms, 12 k-points, spin-polarised): 11 to 27 s each on 4 vCPUs (AMD EPYC).", "PBEsol+U search for the lowest filling of the orbitals (12 atoms, 12 k-points, spin-polarised, light settings): 2.3 min on 4 vCPUs (AMD EPYC).", "r²SCAN single point with independent-particle optics, 2 runs (12 atoms, 144 k-points, spin-polarised): 3.0 min (1 k-point for the optics, 43 empty bands) and 6.3 min (77 empty bands) on 16 vCPUs (AMD EPYC).", "Together these used 4.9 vCPU-hours."]}}